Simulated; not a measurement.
{"material": "ZrO2 with Ti on 6.25% of the cation sites, as a (111) film at -2% biaxial strain", "series": ["Fluorite oxides with 2 Ti on cation sites, in a cell of 32 formula units, as a (111) film at -2% strain: the host changes", "ZrO2 with 2 X on cation sites, in a cell of 32 formula units, as a (111) film at -2% strain: the element X changes", "ZrO2 with 2 Ti on cation sites, in a cell of 32 formula units, as a (111) film: the strain changes", "ZrO2 with n Ti on cation sites, in a cell of 32 formula units, as a (111) film at -2% strain: the number n changes"], "method": "Plane-wave PAW DFT in our DFT code, with static nuclei, in a neutral periodic cell of 32 formula units, Zr30Ti2O64. Structures were searched with the learned potential PET-MAD, which also proposed the steps, and relaxed on r²SCAN+rVV10's forces at the k-point (¼, ¼, ¼). Values in r²SCAN, PBEsol and LDA are each relaxed again in that functional, on its own lattice, and HSE06's are single points on the r²SCAN+rVV10 structures. Energies, gaps and charges are taken on four k-points that include Γ, after a search for lower electronic states, which also tries spin in the main method, and in the others if the gap is narrow. A gap is between the last filled and the first empty level there, a defect's included. The smooth cutoff is centred at 570 eV, or 510 eV in HSE06. The film is a bulk cell with no surfaces, whose plane is held at this strain from the same composition's stress-free polar phase (positive is tensile). It can stretch and shear out of that plane. The polar phase's long axis is a, its polar and spacer layers alternate along b, and its polar axis is c. Space groups are those of the pure oxides. The starting state was tested for a plateau by relaxing its atoms further, towards 0.001 eV/Å, and then its cell if they moved, and any fall of over 0.5 meV per formula unit was kept. The reversed states and any minimum on a route weren't tested so. The cations are in one fixed quasi-random arrangement. Coordinations are Hoppe's effective ones, with their weighted bond lengths. The dopants' and vacancies' sites aren't searched again in the reversed state, so it can differ in energy. Uniform reversal is a climbing elastic band on which the rows of anions along c are held in step, as is the ions' net shift along a and b. The atoms are otherwise free. A barrier is its top over the starting state. That top wasn't tested for a second unstable direction, so a lower way may lie beside it. The polarisation is half the charge that a reversal moves along c, by Berry phases. Those phases, and the images' and the reversed state's energies, are at (¼, ¼, ¼). The steepest slope is the field along c at which the band's own path would run downhill throughout. Nothing is relaxed in a field, so it only estimates the intrinsic coercive field. Real films switch by nuclei and moving walls, at lower fields. The free path holds no atoms, and its barrier depends on the cell's size. It was searched with PET-MAD, on which its way between the saddles rests. The other methods have only the saddle that is highest in the main one.", "known_errors": ["The checks against measurements give mean differences, for r²SCAN+rVV10 unless another method is named. Our marks were set beforehand. A value's is in brackets, and changes between compositions or stresses have to be within 50% of their size, with 80% going the right way.", "The polarisation by the tetragonal route, against spontaneous ones inferred from Y-doped HfO2 films: 12% off on 3 values (mark 20%). This met our marks.", "That polarisation, against √3 times the remanent one of (111) HfO2 films with Ce, Y or Zr: 2.1 times as large on 5 values (mark 20%); the changes are 46% off; 2 of 2 go the right way. This missed our marks. A remanent value counts only the part of a film that is polar and switches.", "The steepest slope of a uniform reversal's energy against its polarisation, on the route where it's least, against the coercive fields along c of (111) HfO2 films with Ce, Y or Zr: 7.7 times as large on 5 values (mark 50%). This missed our marks. Films switch by nuclei and moving walls.", "Barriers have no measured values. Other dopants weren't checked, nor the effects of vacancies or strain.", "VASP's r²SCAN+rVV10 differs by 4% on 22 barriers (of 74 meV per formula unit on average).", "In undoped crystals, on 24 barriers (of 106 meV per formula unit on average), the differences from the RPA are 5% for r²SCAN+rVV10, 7% for r²SCAN, 5% for PBEsol, 9% for LDA and 12% for HSE06.", "The free path is searched twice, the second time harder, and the lower sound one is kept. ", "Our DFT code warns that the Berry phases' mesh is coarse, but 2×2×4 k-points changed 15 polarisations by 0.3% at most.", "Another quasi-random arrangement of the dopants changed 48 uniform barriers by 11% on average, and 37 meV per formula unit at most."], "doubts": ["Some of these results are doubtful; see the notes after them."], "starting_state": {"r²SCAN+rVV10": {"a_b_c_A": [5.214, 5.003, 5.031], "angles_deg": [88.5, 88.7, 88.7], "volume_per_cation_site_A3": 32.78, "by_element": {"Ti": {"coordination": 6.2, "bond_A": 2.017, "bader_charge_e": 2.35}, "Zr": {"coordination": 6.8, "bond_A": 2.13, "bader_charge_e": 2.69}, "O": {"coordination": 3.4, "bond_A": 2.12, "bader_charge_e": -1.33}}, "mean_anion_shifts_from_fluorite_A": {"tetragonal_along_a": 0.357, "polar_along_c": 0.305, "antipolar_along_c": 0.297}, "mean_stress_in_the_plane_GPa": -8.2}, "gap_eV": {"r²SCAN+rVV10": 3.48, "HSE06": 4.75}}, "uniform_reversal": {"by the tetragonal structure": {"motion": "The threefold oxygens go back through their fluorite sites, and the same layers end polar.", "barrier_meV_per_formula_unit": {"r²SCAN+rVV10": 30.3, "HSE06": 21.4}, "polarisation_uC_per_cm2": {"r²SCAN+rVV10": 57.9, "r²SCAN": 55.0, "PBEsol": 58.6, "LDA": 61.2}, "steepest_slope_as_a_field_there_and_back_MV_per_cm": {"r²SCAN+rVV10": [8.5, 8.1], "r²SCAN": [7.0, 7.2], "PBEsol": [8.4, 7.7], "LDA": [9.7, 10.3]}, "reversed_state's_energy_meV_per_formula_unit": {"r²SCAN+rVV10": -1.7, "r²SCAN": -2.6, "PBEsol": -1.6, "LDA": -1.2}, "r²SCAN+rVV10": {"tetragonal_minimum": "yes", "note": "A structure on the way lies below both polar states, so they're only metastable against it.", "polarisation_normal_to_the_film_uC_per_cm2": 34.5, "anions'_mean_travel_against_the_cations_A": 0.598, "effective_charge_of_an_anion_over_that_travel_e": -1.98, "images": {"charge_switched_uC_per_cm2": [0.0, 8.3, 17.3, 27.7, 37.9, 48.9, 59.0, 69.6, 80.0, 89.3, 99.6, 108.0, 115.7], "energy_meV_per_formula_unit": [0.0, 22.8, 30.5, 22.5, 4.6, -5.0, 2.3, 15.6, 20.8, 15.0, 4.1, -1.7], "largest_force_left_eV_per_A": 0.05}}, "top": {"r²SCAN+rVV10": {"a_b_c_A": [5.245, 5.032, 5.061], "angles_deg": [87.9, 88.0, 88.0], "volume_per_cation_site_A3": 33.34, "by_element": {"Ti": {"coordination": 4.8, "bond_A": 1.93, "bader_charge_e": 2.35}, "Zr": {"coordination": 6.3, "bond_A": 2.121, "bader_charge_e": 2.69}, "O": {"coordination": 3.1, "bond_A": 2.108, "bader_charge_e": -1.33}}, "mean_anion_shifts_from_fluorite_A": {"tetragonal_along_a": 0.332, "polar_along_c": 0.16, "antipolar_along_c": 0.139}, "mean_stress_in_the_plane_GPa": -6.5}, "gap_eV": {"r²SCAN+rVV10": 3.54, "HSE06": 4.8}}}, "with the layers changing roles": {"motion": "The spacer layers turn polar as the polar ones turn into spacers. Halfway is the Pbcn structure, or the tetragonal one where the antipolar shift vanishes.", "barrier_meV_per_formula_unit": {"r²SCAN+rVV10": 32.9, "r²SCAN": 28.2, "PBEsol": 31.9, "HSE06": 25.5}, "polarisation_uC_per_cm2": {"r²SCAN+rVV10": 59.0, "r²SCAN": 56.6, "PBEsol": 59.7, "LDA": 62.0}, "steepest_slope_as_a_field_there_and_back_MV_per_cm": {"r²SCAN+rVV10": [8.3, 8.3], "r²SCAN": [7.2, 7.1], "PBEsol": [8.3, 8.3], "LDA": [9.1, 9.1]}, "reversed_state's_energy_meV_per_formula_unit": {"r²SCAN+rVV10": 0.0, "r²SCAN": 0.0, "PBEsol": 0.0, "LDA": 0.0}, "antipolar_shift_near_halfway_A": {"r²SCAN+rVV10": -0.01, "r²SCAN": -0.01, "PBEsol": -0.01, "LDA": 0.0}, "r²SCAN+rVV10": {"polarisation_normal_to_the_film_uC_per_cm2": 35.2, "anions'_mean_travel_against_the_cations_A": 0.61, "effective_charge_of_an_anion_over_that_travel_e": -1.98, "images": {"charge_switched_uC_per_cm2": [0.0, 9.5, 19.4, 30.2, 41.0, 50.7, 57.2, 59.9, 59.5, 62.8, 68.7, 77.9, 87.8, 98.6, 108.6, 118.1], "energy_meV_per_formula_unit": [0.0, 9.0, 25.2, 26.2, 14.2, 9.1, 9.3, 8.8, 10.0, 15.5, 26.9, 25.2, 9.0, 0.0], "largest_force_left_eV_per_A": 0.04}}, "top": {"r²SCAN+rVV10": {"a_b_c_A": [5.243, 5.037, 5.06], "angles_deg": [87.9, 88.0, 88.0], "volume_per_cation_site_A3": 33.34, "by_element": {"Ti": {"coordination": 5.1, "bond_A": 1.959, "bader_charge_e": 2.35}, "Zr": {"coordination": 6.3, "bond_A": 2.121, "bader_charge_e": 2.69}, "O": {"coordination": 3.1, "bond_A": 2.11, "bader_charge_e": -1.33}}, "mean_anion_shifts_from_fluorite_A": {"tetragonal_along_a": 0.326, "polar_along_c": 0.145, "antipolar_along_c": 0.124}, "mean_stress_in_the_plane_GPa": -5.9}, "gap_eV": {"r²SCAN+rVV10": 3.43, "HSE06": 4.69}}}, "across the cation planes": {"motion": "The threefold oxygens go on through a plane of cations, by the Pbcm structure. That moves charge the opposite way to the other two routes.", "barrier_meV_per_formula_unit": {"r²SCAN+rVV10": 98.8, "r²SCAN": 112.1, "PBEsol": 103.9, "LDA": 99.0, "HSE06": 130.1}, "polarisation_uC_per_cm2": {"r²SCAN+rVV10": 65.2, "r²SCAN": 67.4, "PBEsol": 65.0, "LDA": 64.3}, "steepest_slope_as_a_field_there_and_back_MV_per_cm": {"r²SCAN+rVV10": [11.9, 11.5], "r²SCAN": [12.9, 12.5], "PBEsol": [12.8, 12.4], "LDA": [13.4, 13.0]}, "reversed_state's_energy_meV_per_formula_unit": {"r²SCAN+rVV10": -3.8, "r²SCAN": -4.8, "PBEsol": -3.5, "LDA": -3.2}, "r²SCAN+rVV10": {"polarisation_normal_to_the_film_uC_per_cm2": 38.9, "anions'_mean_travel_against_the_cations_A": 0.661, "effective_charge_of_an_anion_over_that_travel_e": -2.02, "images": {"charge_switched_uC_per_cm2": [0.0, 8.4, 19.2, 32.6, 47.6, 63.1, 82.5, 98.7, 111.6, 122.0, 130.4], "energy_meV_per_formula_unit": [0.0, 6.6, 28.5, 60.3, 88.0, 99.0, 83.4, 51.5, 21.4, 1.8, -3.8], "largest_force_left_eV_per_A": 0.04}}, "top": {"r²SCAN+rVV10": {"a_b_c_A": [5.23, 4.969, 4.97], "angles_deg": [89.6, 89.2, 88.9], "volume_per_cation_site_A3": 32.28, "by_element": {"Ti": {"coordination": 5.5, "bond_A": 1.971, "bader_charge_e": 2.34}, "Zr": {"coordination": 6.2, "bond_A": 2.12, "bader_charge_e": 2.67}, "O": {"coordination": 3.0, "bond_A": 2.095, "bader_charge_e": -1.33}}, "mean_anion_shifts_from_fluorite_A": {"tetragonal_along_a": 0.372, "polar_along_c": 0.618, "antipolar_along_c": 0.618}, "mean_stress_in_the_plane_GPa": -5.3}, "gap_eV": {"r²SCAN+rVV10": 3.6, "HSE06": 4.84}}}}, "easiest_uniform_route": {"r²SCAN+rVV10": "by the tetragonal structure", "LDA": "by the tetragonal structure or with the layers changing roles (within 2 meV)", "HSE06": "by the tetragonal structure"}, "lowest_free_path_found": {"search": "PET-MAD relaxed 14 paths, towards 3 reversed states. The one that was kept, by its r²SCAN+rVV10 top, began as the route by the tetragonal structure, taken as a moving front. It has 2 high summits in PET-MAD, of which r²SCAN+rVV10 refined 2.", "barrier_meV_per_formula_unit": {"r²SCAN+rVV10": 20.3, "r²SCAN": 15.2, "PBEsol": 19.1, "LDA": 22.4, "HSE06": 10.3}, "PET-MAD": {"deepest_well_on_the_way_under_both_polar_states_meV_per_formula_unit": 2}, "r²SCAN+rVV10": {"barrier_eV_per_cell": 0.65, "barrier_over_the_lowest_uniform_one": 0.67, "rows_of_oxygen_at_the_top": {"under a fifth of the way": 5, "on their way": 3, "over four fifths of the way": 0}}, "top": {"r²SCAN+rVV10": {"a_b_c_A": [5.252, 5.032, 5.067], "angles_deg": [87.8, 87.9, 88.0], "volume_per_cation_site_A3": 33.41, "by_element": {"Ti": {"coordination": 5.2, "bond_A": 1.94, "bader_charge_e": 2.35}, "Zr": {"coordination": 6.4, "bond_A": 2.124, "bader_charge_e": 2.69}, "O": {"coordination": 3.2, "bond_A": 2.111, "bader_charge_e": -1.33}}, "mean_anion_shifts_from_fluorite_A": {"tetragonal_along_a": 0.345, "polar_along_c": 0.173, "antipolar_along_c": 0.165}, "mean_stress_in_the_plane_GPa": -6.1}, "gap_eV": {"r²SCAN+rVV10": 3.62, "HSE06": 4.88}}}, "changes": {"from": "ZrO2 with Ti on 6.25% of the cation sites, as a (111) film at 0% biaxial strain", "the barrier to uniform reversal by the tetragonal structure, in meV per formula unit": {"r²SCAN+rVV10": -6.7, "HSE06": -13.0, "methods_agree_on_the_sign": "yes"}, "the barrier to uniform reversal with the layers changing roles, in meV per formula unit": {"r²SCAN+rVV10": -4.7, "r²SCAN": -5.7, "PBEsol": -6.6, "LDA": -5.2, "HSE06": -9.1, "methods_agree_on_the_sign": "yes", "note": "The other case's record lists a doubt on this."}, "the barrier to uniform reversal across the cation planes, in meV per formula unit": {"r²SCAN+rVV10": -22.2, "r²SCAN": -22.8, "PBEsol": -20.7, "LDA": -23.0, "HSE06": -23.3, "methods_agree_on_the_sign": "yes"}, "the barrier on the lowest free path found, in meV per formula unit": {"r²SCAN+rVV10": -9.9, "r²SCAN": -12.0, "PBEsol": -12.5, "LDA": -9.9, "HSE06": -15.1, "methods_agree_on_the_sign": "yes", "note": "The two paths lead to different reversed states, by different routes, which the methods can rank differently."}, "the polarisation that reverses by the tetragonal structure, in μC/cm²": {"r²SCAN+rVV10": 5.1, "r²SCAN": 5.7, "PBEsol": 4.7, "LDA": 4.3, "methods_agree_on_the_sign": "yes"}, "the polarisation that reverses across the cation planes, in μC/cm²": {"r²SCAN+rVV10": -3.1, "r²SCAN": -3.7, "PBEsol": -2.8, "LDA": -2.3, "methods_agree_on_the_sign": "yes"}}, "r²SCAN+rVV10_structure_at_the_top_by_the_tetragonal_structure": {"cell_A": [[10.487, 0.183, 0.187], [0.169, 10.062, 0.187], [0.169, 0.183, 10.119]], "fractional_positions": {"Ti": "0.0133 0.9928 0.0037; 0.2450 0.5120 0.2674", "Zr": "0.0116 0.0033 0.5052; 0.9896 0.2331 0.2488; 0.9860 0.2389 0.7566; 0.0068 0.4937 0.0108; 0.0081 0.4973 0.5087; 0.9912 0.7404 0.2582; 0.9914 0.7447 0.7601; 0.2495 0.0130 0.2637; 0.2421 0.0104 0.7659; 0.2587 0.2604 0.0289; 0.2609 0.2498 0.5135; 0.2418 0.5068 0.7637; 0.2537 0.7483 0.0169; 0.2549 0.7459 0.5110; 0.5016 0.0032 0.0097; 0.5075 0.0018 0.5090; 0.4969 0.2493 0.2608; 0.4857 0.2469 0.7580; 0.5089 0.5090 0.0050; 0.5110 0.5029 0.5073; 0.4878 0.7439 0.2541; 0.4828 0.7454 0.7528; 0.7420 0.0042 0.2588; 0.7371 0.0096 0.7602; 0.7588 0.2462 0.0078; 0.7642 0.2446 0.5079; 0.7429 0.5089 0.2557; 0.7416 0.5107 0.7573; 0.7617 0.7500 0.0112; 0.7655 0.7468 0.5114", "O": "0.1451 0.1279 0.1372; 0.1120 0.1429 0.3888; 0.1414 0.1367 0.6396; 0.0916 0.1235 0.8913; 0.0927 0.3792 0.1582; 0.1798 0.4066 0.4108; 0.0857 0.3912 0.6642; 0.1644 0.3893 0.9113; 0.1492 0.6247 0.1518; 0.1054 0.6416 0.3970; 0.1414 0.6374 0.6459; 0.1031 0.6364 0.8991; 0.0821 0.8817 0.1423; 0.1661 0.8938 0.4029; 0.0838 0.8910 0.6564; 0.1620 0.8888 0.9060; 0.3967 0.1289 0.1392; 0.3594 0.1152 0.3887; 0.3923 0.1173 0.6386; 0.3458 0.1234 0.8918; 0.3340 0.3744 0.1774; 0.4281 0.3496 0.4246; 0.3325 0.3598 0.6643; 0.4155 0.3631 0.9175; 0.3941 0.6232 0.1305; 0.3512 0.6112 0.3770; 0.3904 0.6172 0.6292; 0.3522 0.6206 0.8827; 0.3342 0.8657 0.1604; 0.4183 0.8520 0.4177; 0.3289 0.8596 0.6626; 0.4135 0.8607 0.9132; 0.6458 0.1396 0.1393; 0.6100 0.1367 0.3885; 0.6403 0.1427 0.6372; 0.5984 0.1400 0.8899; 0.5871 0.3985 0.1616; 0.6726 0.3941 0.4102; 0.5828 0.4002 0.6672; 0.6681 0.3978 0.9117; 0.6417 0.6386 0.1306; 0.6067 0.6361 0.3803; 0.6402 0.6396 0.6308; 0.6050 0.6419 0.8809; 0.5799 0.9008 0.1701; 0.6689 0.8963 0.4199; 0.5794 0.9006 0.6712; 0.6668 0.9004 0.9209; 0.9000 0.0979 0.1264; 0.8593 0.1121 0.3811; 0.8918 0.1119 0.6334; 0.8462 0.1216 0.8787; 0.8374 0.3518 0.1625; 0.9284 0.3496 0.4124; 0.8338 0.3586 0.6592; 0.9171 0.3575 0.9111; 0.8966 0.6098 0.1382; 0.8568 0.6109 0.3870; 0.8956 0.6153 0.6378; 0.8549 0.6193 0.8862; 0.8251 0.8423 0.1768; 0.9217 0.8554 0.4162; 0.8296 0.8529 0.6722; 0.9208 0.8670 0.9216"}}, "notes_on_the_results": {"doubts": ["On the free path HSE06 has only a point at the r²SCAN+rVV10 top, and is much lower there. Its own top may lie elsewhere on that path and be higher."]}, "run_times": ["tighter r²SCAN+rVV10 relaxations of the phases in our DFT code, 6 runs (96 atoms): 60 to 143 s each on 8 vCPUs (Intel Xeon).", "one route's r²SCAN+rVV10 relaxations and elastic bands in our DFT code, with starts and steps from PET-MAD, 3 runs (96 atoms): 1,299 to 2,326 s each on 8 vCPUs (Intel Xeon).", "a search for paths with PET-MAD, and its r²SCAN+rVV10 saddles in our DFT code, 2 runs (96 atoms): 1,382 to 1,815 s each on 16 vCPUs (AMD EPYC, Intel Xeon).", "r²SCAN+rVV10 single points in our DFT code, with a search for lower electronic states and Bader charges (96 atoms): 1,696 s on 8 vCPUs (AMD EPYC).", "the phases, bands and saddle relaxed again in r²SCAN, in our DFT code, with steps from PET-MAD (96 atoms): 2,081 s on 8 vCPUs (AMD EPYC).", "tighter r²SCAN relaxations of the phases in our DFT code (96 atoms): 445 s on 8 vCPUs (Intel Xeon).", "r²SCAN single points in our DFT code, with a search for lower electronic states (96 atoms): 774 s on 8 vCPUs (AMD EPYC).", "the phases, bands and saddle relaxed again in PBEsol, in our DFT code, with steps from PET-MAD (96 atoms): 1,420 s on 8 vCPUs (AMD EPYC).", "tighter PBEsol relaxations of the phases in our DFT code (96 atoms): 675 s on 8 vCPUs (Intel Xeon).", "PBEsol single points in our DFT code, with a search for lower electronic states (96 atoms): 195 s on 8 vCPUs (AMD EPYC).", "the phases, bands and saddle relaxed again in LDA, in our DFT code, with steps from PET-MAD (96 atoms): 1,784 s on 8 vCPUs (AMD EPYC).", "tighter LDA relaxations of the phases in our DFT code (96 atoms): 159 s on 8 vCPUs (AMD EPYC).", "LDA single points in our DFT code, with a search for lower electronic states (96 atoms): 149 s on 8 vCPUs (AMD EPYC).", "HSE06 single points in our DFT code, with a search for lower electronic states (96 atoms): 1,549 s on 16 vCPUs (AMD EPYC).", "r²SCAN+rVV10 single points in our DFT code, with a search for lower electronic states and Berry phases (96 atoms): 2,798 s on 8 vCPUs (Intel Xeon).", "r²SCAN single points in our DFT code, with a search for lower electronic states and Berry phases (96 atoms): 2,000 s on 8 vCPUs (AMD EPYC).", "PBEsol single points in our DFT code, with a search for lower electronic states and Berry phases (96 atoms): 577 s on 8 vCPUs (Intel Xeon).", "LDA single points in our DFT code, with a search for lower electronic states and Berry phases (96 atoms): 455 s on 8 vCPUs (AMD EPYC)."]}